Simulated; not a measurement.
{"formula": "Ti2Ge3Si", "space_group": "Pmma", "property": "vacancy", "of": {"defect": "Ti vacancy", "site": ["Ti", "2f", 0.25, 0.5, 0.6076], "charge": 0}, "method": {"name": "r²SCAN supercell, relaxed in a fixed cell", "program": "dft", "known_error": "In 25 pure metals the vacancy's energy was 0.3 eV from the measured one on average and up to 1.1 eV off; no alloy or metallic compound was checked, and of magnetic compounds only two oxides, whose O vacancies were 0.3 and 0.9 eV too high."}, "notes": ["It is in a supercell of 96 atoms that repeats every 10.3 Å.", "In the compound the chemical potential of Ti is at most its element's, and wherever it is lower, the vacancy costs less by as much.", "An element's sites are numbered in the order in which the structure lists them."], "values": {"formation_energy_with_its_atom_put_in_its_element_eV": 2.31, "the_same_with_no_atom_moved_eV": 2.68, "element_as": "ω-Ti (space group P6/mmm, lower in r²SCAN than its usual form)", "change_of_net_moment_muB": 0.0}, "structure": {"cell": {"a": 3.639, "b": 3.61, "c": 14.252}, "sites": [["Ti", "2e", 0.25, 0, 0.1079], ["Ti", "2f", 0.25, 0.5, 0.6076], ["Ge", "2e", 0.25, 0, 0.4379], ["Ge", "2e", 0.25, 0, 0.7497], ["Ge", "2f", 0.25, 0.5, 0.9379], ["Si", "2f", 0.25, 0.5, 0.2499]], "relaxed_in": "r²SCAN", "starting_structure": "an ordered model of a disordered alloy, made by putting other elements into a structure from the Materials Project or the Crystallography Open Database and relaxing it with the learned potential PET-OMat"}, "ground_state": {"method": "r²SCAN", "program": "dft", "energy_above_hull_meV_per_atom": 54, "magnetic_order": "none"}, "notes_on_the_results": {"notes": ["Of the sites that DFT relaxed, the cheapest is Ti2.", "Relaxing moves the nearest atoms: 8 Ge by 0.11 Å inwards on average; 2 Si by 0.03 Å inwards on average.", "A learned potential (PET-OMat) gave DFT its first guesses, and found no other low minimum by pushing the atoms around this vacancy. Also relaxed: Ti1, 0.03 eV higher (its largest move is Ge's 0.15 Å)."]}, "run_times": {"this_property": ["The learned potential PET-OMat, relaxations of a supercell with a vacancy (95 atoms, 2 defect positions): 45 s on 16 vCPUs (AMD EPYC).", "r²SCAN relaxation in a fixed cell, 3 runs (16 k-points): from 91 s (96 atoms, 4 steps) to 2.2 min (95 atoms, 6 steps) on 16 vCPUs (AMD EPYC), summing to 5.7 min.", "r²SCAN single point, 9 runs: from 13 s (12 atoms, 864 k-points) to 6.8 min (95 atoms, 108 k-points) on 16 vCPUs (AMD EPYC), summing to 23 min.", "r²SCAN single point (12 atoms, 128 k-points): 8 s on 4 vCPUs (AMD EPYC).", "Together these used 8.0 vCPU-hours.", "Its runs, timed or not, include those on the perfect crystal, but not any shared ones behind its element's energy."]}}